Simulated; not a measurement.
{"formula": "Sr(OH)2", "space_group": "Pnma", "property": "relaxed structure and ground state", "method": {"name": "vdW-DF-cx", "program": "VASP 6.6.1", "in_general": "The crystal is relaxed with density functional theory in VASP, a plane-wave PAW code, using vdW-DF-cx, a nonlocal van der Waals functional, with spin. DFT starts from a learned potential's guess (PET-MAD or PET-OMat) where that lies near the starting structure, and from the starting structure too where the guess goes far. A few collinear magnetic orders are tried wherever a moment survives, and the relaxation keeps the starting symmetry unless such an order lowers it. All this is at 0 K, for perfectly ordered crystals, without zero-point energy, spin–orbit coupling or a Hubbard U. VASP gives the energies, forces and stresses, and our own optimiser moves the atoms and the cell, with the stress corrected for the finite cutoff."}, "structure": {"cell": {"a": 9.801, "b": 3.892, "c": 5.994}, "sites": [["Sr", "4c", 0.1594, 0.25, 0.103], ["O", "4c", 0.3759, 0.25, 0.8744], ["O", "4c", 0.3935, 0.25, 0.3467], ["H", "4c", 0.4077, 0.25, 0.1835], ["H", "4c", 0.4755, 0.25, 0.872]], "relaxed_in": "vdW-DF-cx", "starting_structure": "a calculated one from the Materials Project", "before_relaxation": {"space_group": "Pnma", "cell": {"a": 9.838, "b": 3.913, "c": 6.011}, "sites": [["Sr", "4c", 0.1595, 0.25, 0.1024], ["O", "4c", 0.3752, 0.25, 0.8731], ["O", "4c", 0.3937, 0.25, 0.3457], ["H", "4c", 0.4079, 0.25, 0.1849], ["H", "4c", 0.4735, 0.25, 0.8713]]}}, "values": {"volume_Å3_per_atom": 11.43, "density_g_per_cm3": 3.53, "formation_energy_eV_per_atom": -1.896, "band_gap_eV": 4.24, "least_direct_gap_eV": 4.42, "magnetic_order": "none"}, "notes_on_the_results": {"notes": ["Relaxed Sr(OH)₂: space group Pnma, 20 atoms in the primitive cell, 11.43 Å³ per atom, 3.53 g/cm³", "Neighbours: Sr has 7 O at 2.53 to 2.72 Å. O1 has 1 H at 0.98 Å and 3 Sr (1 at 2.53 and 2 at 2.56 Å). O2 has 1 H at 0.99 Å and 4 Sr (2 at 2.53, 1 at 2.62 and 1 at 2.72 Å). H1 has 1 O at 0.99 Å, and faces 1 O at 1.88 Å (O–H···O 162°). H2 has 1 O at 0.98 Å, and faces 2 O at 2.68 Å (O–H···O 119°). The shortest Sr–Sr distance is 3.88 Å.", "Formation energy: −1.896 eV per atom, from fcc Sr (space group Fm-3m), O₂ molecules and H₂ molecules.", "Magnetism: no moments survive from a start with parallel spins.", "Band gap (vdW-DF-cx): 4.24 eV, indirect, from the zone-boundary point k = (0, 0, 0.5) to Γ. The least direct gap is 4.42 eV, at Γ. Here k is in the reciprocal axes of the conventional cell."]}, "run_times": {"this_calculation": ["VASP, vdW-DF-cx single point, 2 runs (20 atoms): 58 s (108 k-points) and 62 s (24 k-points, spin-polarised, light settings) on 32 vCPUs (AMD EPYC).", "The learned potential PET-OMat, finite-difference Hessian to precondition DFT's relaxation (20 atoms): 12 s on 4 vCPUs (AMD EPYC).", "VASP, vdW-DF-cx relaxation (20 atoms, 24 k-points, 4 steps): 98 s on 32 vCPUs (AMD EPYC).", "VASP, vdW-DF-cx single point with band energies (20 atoms, 40 k-points, bands at 101 k-points): 2.4 min on 32 vCPUs (AMD EPYC).", "Together these used 3.2 vCPU-hours."]}}